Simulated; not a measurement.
{"formula": "C12H30I4N2", "space_group": "C2/m", "property": "effective masses", "method": {"name": "r²SCAN+rVV10 without spin–orbit coupling or phonons, as the bare bands' conductivity masses, averaged over each edge's carriers at 300 K", "program": "The DFT code and BoltzTraP2 26.3.1"}, "notes": ["A carrier's mass is the harmonic mean over directions.", "The distance to the next band is the least at one k-point, among the states within 0.1 eV of the edge.", "A density-of-states mass gives the effective density of states at 300 K, and can lie under the conductivity mass where a band isn't parabolic.", "Spin–orbit coupling on its heavy atoms can change the masses markedly.", "Values are capped at 50 mₑ. A heavier mass is only rough, and the interpolation's noise can make it far too light.", "Coordinates of k are in the reciprocal axes of the conventional cell.", "The remaining notes are on the crystal's structure and ground state.", "In a crystal of molecules, the gap in r²SCAN+rVV10 was typically 35 to 45% narrower than by G₀W₀ in our tests.", "With spin–orbit coupling a gap in r²SCAN+rVV10 is usually too narrow, so it needn't be nearer the real one than the gap without."], "caution": "Some of these results are doubtful; see the notes after them.", "values": {"electron_mass_mₑ": 8.8, "electron_masses_by_direction_mₑ": {"at 2° from a": 3.3, "along b": 28, "at 2° from the normal to the ab plane": "over 50"}, "electron_density_of_states_mass_mₑ": 7.7, "effective_density_of_conduction_states_at_300_K_per_cm3": 5.4e+20, "conduction_bottom_at": "zone-boundary point k = (1, 0, 0)", "distance_to_the_next_conduction_band_eV": 2.53, "hole_mass_mₑ": 11, "hole_masses_by_direction_mₑ": {"at 32° from [10−1]": 7.1, "at 33° from [101]": 10, "along b": 21}, "hole_density_of_states_mass_mₑ": 9.6, "effective_density_of_valence_states_at_300_K_per_cm3": 7.5e+20, "valence_top_at": "near k = (1, 0.38, −0.5)", "distance_to_the_next_valence_band_eV": 0.0}, "structure": {"cell": {"a": 25.712, "b": 7.533, "c": 5.627, "beta": 101.28}, "sites": [["C", "4i", 0.0283, 0, 0.071], ["C", "4i", 0.0686, 0, 0.9044], ["C", "4i", 0.1235, 0, 0.0612], ["C", "4i", 0.2191, 0, 0.1174], ["C", "8j", 0.1684, 0.1611, 0.7737], ["H", "4i", 0.2529, 0, 0.0268], ["H", "8j", 0.0347, 0.1172, 0.1886], ["H", "8j", 0.0623, 0.1178, 0.7883], ["H", "8j", 0.1293, 0.1186, 0.1756], ["H", "8j", 0.1333, 0.158, 0.6305], ["H", "8j", 0.1677, 0.2789, 0.8853], ["H", "8j", 0.204, 0.1589, 0.6957], ["H", "8j", 0.2193, 0.1188, 0.2279], ["N", "4i", 0.1693, 0, 0.9289], ["I", "4i", 0.3246, 0, 0.6703], ["I", "4i", 0.4481, 0, 0.5522]], "relaxed_in": "r²SCAN+rVV10", "starting_structure": "a measured one from the Crystallography Open Database"}, "ground_state": {"method": "r²SCAN+rVV10", "program": "dft", "energy_above_hull_meV_per_atom": 84, "magnetic_order": "none"}, "notes_on_the_results": {"notes": ["Electrons, whose edge lies at the zone-boundary point k = (1, 0, 0): 3.34 mₑ at 2° from a, 28.3 along b and 160 at 2° from the normal to the ab plane, with a harmonic mean of 8.79. Their density-of-states mass, with all bands and valleys, is 7.74 mₑ. At the edge's own wavevector, the next band lies 2.72 eV higher. Among the states within 0.1 eV of the edge, that vertical distance falls to about 2.53 eV.", "HSE06 puts the valence top at zone-boundary point k = (1, 0, 0), so the holes' masses may differ from these.", "The remaining notes are on the crystal's structure and ground state.", "Its volume ends 5% smaller than in the measured structure from which it began. The calculation leaves out thermal and zero-point expansion."], "on_the_method": {"known_error": "We have no test on crystals of molecules or on bands as narrow as its electrons' and holes', whose masses depend strongly on the functional, and whose real carriers often hop as small polarons."}}, "run_times": {"this_property": ["r²SCAN+rVV10 single point with band energies, 6 runs (48 atoms, 18 k-points): from 13 s (bands at 1 k-point) to 87 s (bands at 320 k-points) on 16 vCPUs, summing to 4.0 min.", "BoltzTraP2, band interpolation and Boltzmann transport (48 atoms, 6 bands, 224 irreducible k-points): 5 s on 4 vCPUs (AMD EPYC).", "Together these used 64 vCPU-minutes."]}}